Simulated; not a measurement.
{"formula": "Cs2ThTe3", "space_group": "C2/m", "property": "orbital make-up of the electronic states", "method": {"name": "r²SCAN+rVV10, with Löwdin's projections of the states", "program": "our DFT code", "known_error": "In our tests on 61 crystals, our DFT code and VASP agreed within 0.05 eV on a centre and 1 point on a share nine times in ten, but another choice of orbitals often changes a share by 10 to 60% of itself, and typically moves a centre by 0.1 eV, or by 0.3 for an early metal's d and 0.7 for a metal's p."}, "notes": ["Our DFT code projects the states on free atoms' orbitals, made orthogonal by Löwdin's method, and our own script averages over energy, so counts and shares are approximate.", "A shell's centre is the mean energy of the middle 80% of its filled states, over all its element's atoms, and its marks are the means around their 10% and 90% points. Its count includes its share of the bonds, so a formally empty shell has one too.", "Energies are from the valence-band top, and states are counted down to −12 eV, or −17 for Cs 5p, Th 6d, Te 5s and Te 5p. A shell may have gaps between its marks, so its centre is a mean and needn't be a level. Weight in a distant band can pull a mark far out, and the centre too.", "The shares of the highest filled and the lowest empty state are means over any states that are degenerate with them. Those within 0.3 eV can differ, since a flatter band nearby can outweigh that state.", "In reality the 5f states of Th are much changed by spin–orbit coupling and by correlation, which are left out, so their figures are only a rough guide.", "The rest of the states lies in shells that aren't named, such as most elements' outer s, or in no orbital, as between the atoms. Most metals' empty p shells aren't projected on, so their neighbours' counts and shares take in part of that weight.", "The empty d shell of Cs isn't projected on, so the other atoms' shares take in part of that weight.", "The d shell of Th is wide enough to take in part of the neighbours' states, so its weight in the filled states can be too high.", "The f shell of Th is empty in the free atom, so its count is mixed in from other states, and its weight in the filled states depends much on the projection.", "r²SCAN puts the empty f levels of Th too low, so their share of the lowest empty states can be too high.", "These states are calculated without spin–orbit coupling, which would split Cs 5p, Te 5p, Th 5f and Th 6d.", "The remaining notes are on the crystal's structure and ground state.", "The gap in r²SCAN+rVV10 is typically 20 to 30% too narrow, by our tests.", "With spin–orbit coupling a gap in r²SCAN+rVV10 is usually too narrow, so it needn't be nearer the real one than the gap without."], "structure": {"cell": {"a": 8.427, "b": 14.518, "c": 9.257, "beta": 107.7}, "sites": [["Cs", "2a", 0, 0, 0], ["Cs", "2d", 0, 0.5, 0.5], ["Cs", "4g", 0, 0.3529, 0], ["Th", "4h", 0, 0.1687, 0.5], ["Te", "4i", 0.1848, 0, 0.6958], ["Te", "8j", 0.2379, 0.1919, 0.2944]], "relaxed_in": "r²SCAN+rVV10", "starting_structure": "a calculated one, made by putting other elements into a structure from the Materials Project or the Crystallography Open Database and relaxing it with the learned potential PET-OMat"}, "values": {"filled_shells": {"Cs 5p": {"electrons_per_atom": 6.0, "centre_eV": -8.08, "lower_mark_eV": -8.6, "upper_mark_eV": -7.5}, "Th 6d": {"electrons_per_atom": 2.3, "centre_eV": null, "lower_mark_eV": null, "upper_mark_eV": -0.7}, "Th 5f": {"electrons_per_atom": 0.6, "centre_eV": -0.52, "lower_mark_eV": -2.6, "upper_mark_eV": -0.2}, "Te 5s": {"electrons_per_atom": 1.7, "centre_eV": -9.6, "lower_mark_eV": -10.0, "upper_mark_eV": -8.5}, "Te 5p": {"electrons_per_atom": 4.8, "centre_eV": -1.01, "lower_mark_eV": -2.1, "upper_mark_eV": -0.2}}, "shares_within_0.3_eV_of_the_valence_band_top_percent": {"Te 5p": 87, "Th 5f": 7, "Th 6d": 2, "the rest": 4}, "shares_within_0.3_eV_of_the_conduction_band_bottom_percent": {"Th 6d": 49, "Th 5f": 26, "Te 5p": 5, "the rest": 19}, "shares_of_the_highest_filled_state_percent": {"Te 5p": 92, "Th 5f": 4, "the rest": 4}, "shares_of_the_lowest_empty_state_percent": {"Th 6d": 52, "Th 5f": 13, "Te 5p": 4, "Te 5s": 1, "the rest": 30}}, "ground_state": {"method": "r²SCAN+rVV10", "program": "our DFT code", "energy_above_hull_meV_per_atom": 0, "magnetic_order": "none"}, "notes_on_the_results": {"notes": ["Part of Th 6d lies far down, among the s bands, which pull its lower mark down to −8.5 eV, and can pull its centre too, which comes out at −2.10 eV, so neither is given as a value.", "The highest energy at which Cs 5p holds most of the states is −7.42 eV, and the next band begins 4.85 eV above that."]}, "run_times": {"this_property": ["Our DFT code, r²SCAN+rVV10 single point with density of states (12 atoms, 48 k-points, 448-point k-mesh for the density of states): 1.9 min on 16 vCPUs (Intel Xeon)."]}}